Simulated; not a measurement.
{"formula": "CuNbO3", "space_group": "C2/m", "property": "electric field gradients and quadrupole couplings", "method": {"name": "r²SCAN", "program": "dft", "known_error": "In our tests on 74 crystals, 83 quadrupole couplings of various elements lay typically 10% from the measured ones, and within 25% four times in five, though small ones can be far off."}, "notes": ["The gradients are for atoms at rest. Vzz is the tensor's principal value of largest size. A coupling is the size of eQVzz/h, for the isotope's tabulated quadrupole moment Q (Stone, IAEA, INDC(NDS)-0833, 2021). A site's number counts its element's sites in the structure's order.", "The remaining notes are on the crystal's structure and ground state.", "r²SCAN binds monovalent Cu in oxides too weakly against divalent Cu and the metal, by about 0.1 eV for each Cu atom in our test against measurement. So it makes Cu₂O unstable against CuO and Cu, though the real one is stable.", "r²SCAN puts Cu's and Ag's filled d levels too high, so such a compound's gap is typically 0.8 to 1.5 eV too narrow, and can close."], "caution": "Some of these results are doubtful; see the notes after them.", "values": {"sites": {"Cu1": {"Vzz_1e21_V_per_m2": -6.89, "asymmetry": 0.14, "Vzz_axis": "towards a neighbouring O", "isotope": "63Cu", "quadrupole_coupling_size_MHz": 36.6, "highest_NQR_line_MHz": 18.4}, "Cu2": {"Vzz_1e21_V_per_m2": -8.71, "asymmetry": 0.04, "Vzz_axis": "towards a neighbouring O", "isotope": "63Cu", "quadrupole_coupling_size_MHz": 46.3, "highest_NQR_line_MHz": 23.2}, "Nb1": {"Vzz_1e21_V_per_m2": -1.88, "asymmetry": 0.85, "isotope": "93Nb", "quadrupole_coupling_size_MHz": 14.5, "highest_NQR_line_MHz": 2.28}, "Nb2": {"Vzz_1e21_V_per_m2": 2.29, "asymmetry": 0.84, "isotope": "93Nb", "quadrupole_coupling_size_MHz": 17.7, "highest_NQR_line_MHz": 2.78}, "O1": {"Vzz_1e21_V_per_m2": 2.87, "asymmetry": 0.49, "isotope": "17O", "quadrupole_coupling_size_MHz": 1.78, "highest_NQR_line_MHz": 0.511}, "O2": {"Vzz_1e21_V_per_m2": 2.86, "asymmetry": 0.98, "isotope": "17O", "quadrupole_coupling_size_MHz": 1.77, "highest_NQR_line_MHz": 0.471}, "O3": {"Vzz_1e21_V_per_m2": 3.42, "asymmetry": 0.53, "isotope": "17O", "quadrupole_coupling_size_MHz": 2.12, "highest_NQR_line_MHz": 0.605}, "O4": {"Vzz_1e21_V_per_m2": 1.89, "asymmetry": 0.22, "isotope": "17O", "quadrupole_coupling_size_MHz": 1.17, "highest_NQR_line_MHz": 0.348}}}, "structure": {"cell": {"a": 9.544, "b": 8.55, "c": 6.745, "beta": 90.47}, "sites": [["Cu", "4g", 0, 0.1536, 0], ["Cu", "4i", 0.2185, 0, 0.2057], ["Nb", "4h", 0, 0.2014, 0.5], ["Nb", "4i", 0.252, 0, 0.7297], ["O", "4i", 0.1287, 0, 0.4435], ["O", "4i", 0.3161, 0, 0.9803], ["O", "8j", 0.0956, 0.1635, 0.761], ["O", "8j", 0.131, 0.3381, 0.3913]], "relaxed_in": "r²SCAN", "starting_structure": "a measured one from the Crystallography Open Database"}, "ground_state": {"method": "r²SCAN", "program": "dft", "energy_above_hull_meV_per_atom": 32, "magnetic_order": "none"}, "notes_on_the_results": {"notes": ["By Löwdin's projections, Cu1's d orbitals hold 9.68 electrons, and dxy + dx²−y² − (dxz + dyz)/2 − dz² is +0.27, with z along the axis of Vzz; Cu2's d orbitals hold 9.64 electrons, and dxy + dx²−y² − (dxz + dyz)/2 − dz² is +0.30, with z along the axis of Vzz. These counts move charge from anions to cations, so they compare only between sites with like neighbours, and to about 0.03 electron. A positive imbalance makes Vzz more positive, but uneven p orbitals, which aren't counted, often outweigh it.", "Where the asymmetry is near 1, Vzz's sign and axis say little."]}, "run_times": {"this_property": ["r²SCAN single point with electric field gradients (20 atoms, 144 k-points): 12 s on 16 vCPUs (AMD EPYC).", "r²SCAN single point (20 atoms, 144 k-points): 15 s on 16 vCPUs (Intel Xeon).", "Together these used 7.2 vCPU-minutes."]}}